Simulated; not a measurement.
{"material": "amorphous SiO₂/largely crystalline HfO₂ with an oxide layer of Nb, at 10.9×10¹⁴ cations/cm²", "family": "thinner and thicker dipole layers between amorphous silica and largely crystalline hafnia", "design": {"dopant": "Nb", "codopant": null, "share": 50, "cations": 12}, "added_cations_1e14_per_cm2": {"Nb": 10.88}, "method": "Learned potentials made this structure. NEP89 quenched the two films, and PET-MAD relaxed them, and then, with every mass set to 25 u, melted the middle of the stack at 5000 K, held it at 3200 K for 4.5 ps, cooled it to 1400 K in 9 ps and then to 100 K, and relaxed it. r²SCAN at 500 eV (PAW, Γ point, dipole correction) then relaxed it for up to 12 steps, towards 0.12 eV/Å. Atoms tagged 0 stayed where the potentials put them, and those tagged 2 moved as one body. The undoped stacks' and crystalline oxides' values were calculated beforehand in the DFT code, with the same PAW files. A threshold shift is the vacuum step of a blank, which is the same stack with a layer of HfO₂, less this stack's. The blank's layer has as many cations as this one. What HSE06 adds to the blank is taken from a blank with eight. No cell was tested for whether bonds still join the silica to the hafnia.", "check_against_measurements": "At this dose the method failed its check. With La, Al and Y, mean shifts from the blank were 0.37 V off, where predicting no shift gives 0.29, though the three came out in the measured order. From the stack with no layer, which wasn't the check's zero, they were 0.20 V off. The measured values were interpolated or scaled from other doses, and the other elements and quantities are unchecked at this one. No measured shift was compared for Nb.", "limits": "There is no silicon channel, gate metal or fixed charge, and the layer was put at the interface by hand. The potentials have no explicit long-range electrostatics. PET-MAD's energies favour large dipoles more than r²SCAN's do, so it probably exaggerates differences between layers. The slab's free faces can set its gap. The melt's height is fixed by an assumed volume for each oxide, which the added thickness mostly repeats.", "note": "This is one small glass. Its step scatters from glass to glass by 0.6 to 1.2 V, depending on the layer, so only the mean of many is a prediction. A state's shares are as the DFT code divides it among the atoms, and another division would give other shares.", "zero_of_the_shifts": "The blank only adds HfO₂ to HfO₂, which should shift nothing, yet its vacuum step lies 0.41 ± 0.05 V from that of the stack with no layer, for an unknown cause. So the zero of these shifts is unsure by about that much, and those from the blank were mostly more negative than the measured ones.", "threshold_shift_of_all_cells_V": {"mean": -0.447, "standard_error": 0.063, "cells": 127, "mean_from_the_stack_with_no_layer": -0.03}, "left_out_of_the_mean_because": "the gap was under 0.2 eV", "r2SCAN": {"vacuum_step_hafnia_less_silica_eV": -2.085, "slab_gap_eV": 0.114, "highest_filled_state_shares": {"Si": 0.0, "O": 0.31, "Hf": 0.06, "Nb": 0.63}, "lowest_empty_state_shares": {"Si": 0.0, "O": 0.32, "Hf": 0.06, "Nb": 0.62}, "threshold_shift_V": 0.656, "largest_force_left_eV_per_angstrom": 0.096, "dopants": {"Nb": {"effective_coordination_number": 5.2, "oxygen_bond_angstrom": 1.968, "share_of_its_oxygens_on_Si": 0.25, "share_of_its_oxygens_on_Hf": 0.62}}, "Si_O_Si_bridges": 40, "oxygens_on_one_Si": 16, "O_O_bonds": 1}, "structure_from_the_learned_potentials": {"cell_angstrom": [10.5, 10.5, 32.0], "elements": "Si Si O O O Si O Si Si O O Si O O Si O O O O O O Si O O Si Si Si Si O O O Si O O O O Si O Si O O O O O Si O O O Si O O Si O Si O O Si O O O Si O Si O O O O O Si O Si O O O O Hf O Hf O Hf O O Hf O Hf Hf O O Hf O O O Hf O Hf O Hf O O O Hf O Hf O Hf Hf O Hf O O O O O O O O O O O O Hf O O O O Hf Hf O O Hf O O O Hf Hf Hf O Hf O O Hf O O O O O O O O O Nb O O O Nb O Nb O Nb O Nb O Nb Nb Nb O O O O O Nb O O O Nb O O O Nb O O Nb O O O O", "tags": "011011000100011110110110101111011001110111111100100100111010000011000100212111112222122221121212211111221112212111212121221212121222212221112211111111111111111111111111111111111111111111", "positions_angstrom": [[5.265, 9.789, 6.534], [8.126, 5.241, 9.31], [0.448, 8.685, 14.05], [4.364, 3.748, 6.939], [9.035, 3.977, 8.759], [3.961, 6.561, 13.989], [2.082, 4.79, 7.59], [4.171, 7.804, 8.548], [0.012, 1.104, 7.261], [2.063, 8.94, 11.893], [4.382, 6.175, 8.267], [0.307, 8.926, 6.27], [2.952, 1.602, 7.744], [5.73, 3.505, 18.962], [8.722, 9.158, 11.373], [8.861, 2.205, 12.82], [6.426, 3.509, 13.232], [5.263, 8.869, 7.912], [1.676, 3.016, 15.349], [9.678, 10.346, 11.993], [6.665, 4.502, 9.06], [3.261, 9.509, 10.935], [1.802, 2.928, 9.494], [0.81, 10.486, 6.373], [10.0, 1.056, 13.07], [8.231, 9.89, 6.507], [1.316, 7.89, 12.907], [6.078, 10.03, 12.26], [1.927, 10.468, 19.115], [1.041, 1.631, 13.097], [0.596, 0.721, 8.759], [7.279, 2.318, 12.46], [8.28, 4.3, 15.828], [3.448, 6.298, 5.898], [4.139, 8.991, 5.608], [9.819, 0.494, 14.578], [10.006, 9.482, 15.109], [7.106, 2.608, 10.874], [2.056, 1.378, 9.077], [5.677, 2.831, 16.114], [9.348, 8.483, 10.044], [5.681, 7.035, 19.676], [8.6, 5.668, 10.829], [4.733, 6.183, 12.583], [9.261, 6.418, 12.134], [0.004, 9.465, 16.643], [1.498, 8.148, 5.479], [10.365, 4.466, 9.066], [8.617, 5.686, 14.982], [6.758, 9.815, 5.848], [2.825, 8.132, 7.689], [5.973, 3.354, 9.966], [8.307, 6.558, 8.359], [2.994, 7.885, 6.082], [3.838, 8.249, 10.062], [2.762, 0.322, 10.102], [2.271, 2.246, 14.013], [8.932, 0.849, 6.898], [7.208, 9.714, 11.13], [9.318, 9.075, 5.58], [3.603, 5.219, 7.159], [0.397, 2.699, 7.151], [4.455, 2.186, 7.546], [5.073, 0.924, 6.709], [4.887, 3.981, 10.996], [0.363, 6.808, 12.117], [5.297, 2.321, 8.945], [10.45, 8.149, 7.688], [1.056, 3.74, 8.26], [4.55, 10.041, 11.772], [9.045, 8.014, 8.518], [8.076, 9.159, 7.94], [2.074, 5.635, 26.461], [9.125, 1.024, 19.381], [9.07, 5.635, 26.458], [9.15, 8.413, 21.275], [0.423, 1.686, 17.621], [4.066, 5.872, 22.421], [8.053, 6.854, 20.466], [7.328, 0.561, 22.417], [9.063, 2.825, 26.517], [2.068, 0.384, 26.467], [0.321, 1.676, 26.095], [0.324, 0.423, 24.512], [7.226, 0.413, 18.872], [9.076, 9.514, 24.998], [9.074, 0.386, 26.469], [0.32, 3.149, 24.709], [3.822, 6.924, 26.094], [6.741, 5.541, 17.875], [4.317, 4.861, 20.688], [5.571, 8.074, 26.521], [0.171, 5.684, 22.422], [5.567, 0.384, 26.454], [10.494, 10.236, 18.494], [7.329, 0.417, 24.511], [2.072, 4.262, 24.99], [8.996, 4.558, 22.928], [3.426, 8.383, 18.928], [3.523, 7.565, 21.492], [5.615, 3.133, 21.118], [5.342, 9.672, 22.775], [9.067, 4.26, 24.992], [7.308, 5.671, 24.512], [0.344, 0.611, 22.39], [3.674, 0.768, 22.457], [7.008, 1.659, 20.52], [5.564, 4.264, 24.994], [2.074, 2.826, 26.518], [3.735, 2.277, 20.969], [2.072, 8.077, 26.52], [5.328, 0.981, 18.089], [2.163, 4.802, 22.547], [2.002, 9.848, 22.75], [7.326, 8.395, 24.709], [8.98, 1.736, 22.264], [5.567, 5.632, 26.472], [9.175, 9.756, 22.88], [3.81, 0.415, 24.506], [7.412, 4.293, 21.041], [5.572, 9.506, 24.991], [5.564, 2.825, 26.518], [7.666, 1.652, 17.325], [3.823, 8.391, 24.701], [8.943, 6.991, 22.738], [3.816, 1.675, 26.088], [9.101, 2.819, 20.441], [3.819, 3.139, 24.693], [5.629, 4.499, 22.836], [7.321, 6.924, 26.096], [0.324, 8.395, 24.699], [0.326, 5.672, 24.507], [7.314, 3.145, 24.699], [1.93, 8.626, 20.43], [0.324, 6.928, 26.09], [2.073, 9.512, 24.992], [3.826, 5.668, 24.51], [3.848, 7.737, 16.995], [5.974, 10.385, 15.591], [8.593, 3.673, 18.684], [7.317, 1.678, 26.09], [9.077, 8.074, 26.521], [6.216, 8.118, 17.173], [5.605, 1.712, 22.618], [8.415, 9.15, 18.804], [5.641, 9.616, 19.486], [6.231, 8.89, 13.407], [0.927, 4.928, 17.497], [3.888, 5.779, 17.672], [5.88, 6.99, 22.304], [4.711, 4.251, 12.887], [3.437, 1.266, 14.665], [8.569, 7.876, 12.375], [7.293, 9.375, 21.255], [7.473, 5.739, 22.296], [3.708, 10.004, 20.825], [5.128, 5.324, 18.907], [0.129, 4.322, 20.928], [7.366, 3.48, 17.291], [9.963, 6.397, 15.603], [3.823, 10.398, 18.667], [3.149, 3.165, 12.988], [7.476, 7.359, 18.544], [4.783, 1.233, 16.066], [6.669, 8.466, 15.177], [0.633, 7.35, 21.458], [7.294, 6.638, 15.065], [8.941, 5.452, 13.408], [9.033, 6.726, 17.923], [3.156, 1.8, 17.372], [1.649, 2.933, 17.282], [2.008, 7.378, 16.483], [1.974, 1.95, 22.689], [0.125, 9.777, 20.733], [0.448, 6.666, 17.233], [4.06, 5.049, 14.592], [4.635, 7.593, 15.076], [3.754, 9.797, 16.89], [5.263, 8.628, 21.103], [0.544, 1.92, 20.703], [2.474, 7.066, 13.669], [1.894, 3.218, 20.995], [8.449, 8.959, 15.211], [6.473, 0.974, 12.884], [2.173, 3.481, 19.218], [0.693, 8.041, 18.84]]}, "structure_after_r2SCAN": {"cell_angstrom": [10.5, 10.5, 32.0], "elements": "Si Si O O O Si O Si Si O O Si O O Si O O O O O O Si O O Si Si Si Si O O O Si O O O O Si O Si O O O O O Si O O O Si O O Si O Si O O Si O O O Si O Si O O O O O Si O Si O O O O Hf O Hf O Hf O O Hf O Hf Hf O O Hf O O O Hf O Hf O Hf O O O Hf O Hf O Hf Hf O Hf O O O O O O O O O O O O Hf O O O O Hf Hf O O Hf O O O Hf Hf Hf O Hf O O Hf O O O O O O O O O Nb O O O Nb O Nb O Nb O Nb O Nb Nb Nb O O O O O Nb O O O Nb O O O Nb O O Nb O O O O", "tags": "011011000100011110110110101111011001110111111100100100111010000011000100212111112222122221121212211111221112212111212121221212121222212221112211111111111111111111111111111111111111111111", "positions_angstrom": [[5.265, 9.789, 6.534], [8.121, 5.221, 9.262], [0.338, 8.55, 13.938], [4.364, 3.748, 6.939], [9.046, 3.97, 8.703], [3.842, 6.411, 13.867], [2.082, 4.79, 7.59], [4.171, 7.804, 8.548], [0.012, 1.104, 7.261], [1.924, 8.89, 11.779], [4.382, 6.175, 8.267], [0.307, 8.926, 6.27], [2.952, 1.602, 7.744], [5.649, 3.111, 18.75], [8.586, 9.036, 11.355], [8.766, 2.105, 12.863], [6.311, 3.349, 13.236], [5.263, 8.869, 7.912], [1.522, 2.755, 15.21], [9.483, 10.244, 11.985], [6.665, 4.502, 9.06], [3.178, 9.474, 10.916], [1.804, 2.927, 9.49], [0.81, 10.486, 6.373], [9.87, 0.918, 13.063], [8.231, 9.89, 6.507], [1.218, 7.803, 12.787], [5.975, 9.888, 12.223], [1.74, 10.064, 19.013], [0.923, 1.424, 12.981], [0.596, 0.721, 8.759], [7.201, 2.206, 12.451], [8.164, 4.022, 15.661], [3.448, 6.298, 5.898], [4.139, 8.991, 5.608], [9.727, 0.325, 14.562], [9.876, 9.281, 15.023], [7.086, 2.561, 10.869], [2.056, 1.378, 9.077], [5.469, 2.534, 15.942], [9.317, 8.439, 10.048], [5.487, 6.606, 19.509], [8.548, 5.597, 10.776], [4.701, 6.011, 12.536], [9.185, 6.302, 12.093], [-0.094, 9.154, 16.533], [1.498, 8.148, 5.479], [10.365, 4.466, 9.066], [8.502, 5.433, 14.869], [6.758, 9.815, 5.848], [2.825, 8.132, 7.689], [5.978, 3.344, 9.966], [8.307, 6.558, 8.359], [2.994, 7.885, 6.082], [3.813, 8.235, 10.053], [2.748, 0.311, 10.088], [2.161, 2.002, 13.901], [8.932, 0.849, 6.898], [7.063, 9.537, 11.057], [9.318, 9.075, 5.58], [3.603, 5.219, 7.159], [0.397, 2.699, 7.151], [4.455, 2.186, 7.546], [5.073, 0.924, 6.709], [4.84, 3.915, 10.961], [0.274, 6.704, 12.024], [5.297, 2.321, 8.945], [10.45, 8.149, 7.688], [1.056, 3.74, 8.26], [4.429, 9.983, 11.809], [9.045, 8.014, 8.518], [8.076, 9.159, 7.94], [1.842, 5.116, 26.251], [8.881, 0.639, 19.181], [8.837, 5.116, 26.248], [8.958, 7.902, 21.098], [0.238, 1.353, 17.494], [3.858, 5.408, 22.179], [7.903, 6.357, 20.234], [7.032, 0.008, 22.179], [8.83, 2.307, 26.307], [1.836, -0.134, 26.257], [0.088, 1.158, 25.885], [0.092, -0.096, 24.301], [7.011, 0.019, 18.606], [8.844, 8.995, 24.788], [8.842, -0.133, 26.259], [0.087, 2.63, 24.499], [3.589, 6.406, 25.883], [6.611, 5.154, 17.645], [4.132, 4.386, 20.465], [5.339, 7.556, 26.31], [-0.076, 5.194, 22.204], [5.335, -0.134, 26.244], [10.323, 9.914, 18.378], [7.097, -0.101, 24.301], [1.84, 3.744, 24.78], [8.827, 4.008, 22.742], [3.277, 7.982, 18.842], [3.219, 7.081, 21.347], [5.404, 2.662, 20.897], [5.181, 9.205, 22.639], [8.834, 3.741, 24.781], [7.075, 5.152, 24.301], [0.084, 0.143, 22.185], [3.493, 0.287, 22.266], [6.746, 1.14, 20.325], [5.332, 3.746, 24.784], [1.842, 2.308, 26.308], [3.502, 1.78, 20.745], [1.839, 7.558, 26.309], [5.101, 0.731, 17.949], [1.925, 4.275, 22.35], [1.749, 9.335, 22.523], [7.094, 7.876, 24.498], [8.734, 1.198, 22.054], [5.334, 5.114, 26.262], [8.949, 9.24, 22.696], [3.577, -0.103, 24.296], [7.206, 3.73, 20.889], [5.34, 8.987, 24.78], [5.332, 2.306, 26.308], [7.478, 1.306, 17.094], [3.59, 7.872, 24.49], [8.718, 6.494, 22.572], [3.584, 1.157, 25.877], [8.872, 2.398, 20.299], [3.586, 2.62, 24.482], [5.373, 3.973, 22.646], [7.088, 6.405, 25.885], [0.092, 7.876, 24.488], [0.094, 5.153, 24.296], [7.082, 2.626, 24.489], [1.744, 8.204, 20.322], [0.092, 6.41, 25.879], [1.841, 8.994, 24.782], [3.593, 5.149, 24.299], [3.722, 7.415, 16.912], [5.818, 10.073, 15.553], [8.447, 3.274, 18.509], [7.085, 1.16, 25.879], [8.844, 7.556, 26.311], [6.053, 7.772, 17.039], [5.369, 1.246, 22.421], [8.207, 8.76, 18.568], [5.418, 9.304, 19.247], [6.115, 8.716, 13.326], [0.807, 4.608, 17.345], [3.745, 5.415, 17.477], [5.648, 6.474, 22.086], [4.598, 4.068, 12.853], [3.268, 0.96, 14.532], [8.472, 7.747, 12.346], [7.084, 8.829, 21.042], [7.243, 5.254, 22.117], [3.523, 9.559, 20.673], [4.983, 4.921, 18.694], [-0.09, 3.857, 20.712], [7.242, 3.143, 17.114], [9.852, 6.149, 15.452], [3.658, 10.076, 18.576], [3.08, 2.914, 12.903], [7.343, 6.933, 18.367], [4.595, 0.939, 15.959], [6.538, 8.218, 15.095], [0.387, 6.881, 21.256], [7.187, 6.395, 14.949], [8.846, 5.257, 13.287], [8.921, 6.36, 17.746], [2.946, 1.484, 17.191], [1.453, 2.614, 17.139], [1.909, 7.064, 16.317], [1.76, 1.442, 22.505], [-0.13, 9.337, 20.541], [0.346, 6.36, 17.089], [3.812, 4.893, 14.463], [4.529, 7.386, 14.974], [3.581, 9.469, 16.802], [5.063, 8.117, 20.836], [0.319, 1.46, 20.526], [2.409, 6.995, 13.486], [1.685, 2.742, 20.842], [8.324, 8.759, 15.115], [6.434, 0.824, 12.82], [1.956, 3.09, 19.078], [0.551, 7.622, 18.675]]}, "run_times": ["melt and quench of 2 cells with the learned potential PET-MAD, 64 runs (186 atoms): 3,165 to 6,610 s each on 4 vCPUs (AMD EPYC, Intel Xeon).", "r²SCAN relaxation, 128 runs (186 atoms): 113 to 1,153 s each on 16 vCPUs (AMD EPYC, Intel Xeon).", "HSE06 single point, 4 runs (186 atoms): 591 to 1,228 s each on 16 vCPUs (AMD EPYC, Intel Xeon)."]}